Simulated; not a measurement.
{"material": "amorphous La₀.₅Si₀.₅O₁.₅N₀.₁₇ on Si", "family": "amorphous insulators on silicon, germanium and other cubic channels", "design": {"channel": "Si", "host": "La", "guest": "Si", "share": 0.5, "nitrogen": 0.1}, "what": "one cell of amorphous La₀.₅Si₀.₅O₁.₅N₀.₁₇", "formula": "La19N7O56Si19", "method": "Quenched from the melt with the learned potential PET-MAD, which also gave the vibrations, and relaxed with its cell in r²SCAN (our DFT code). The gap with vibrations is from one snapshot, so its difference from the gap at rest is noisy. A gap is at Γ. It passes over one filled level for every 20 anions, and up to as many empty ones that are spread over fewer than ten atoms. The optical permittivity is from r²SCAN in VASP.", "check_against_measurements": {"summary": "This method failed its check, against internal photoemission from one group on 12 channels and photoemission from seven groups on silicon. Between channels, a change in the insulator's conduction edge over the channel's valence edge was 0.68 eV off (root mean square), where 0.5 was allowed and predicting no change gives 0.70. A change of insulator was 0.69 eV off for electrons, against 0.64, and 0.87 for holes, against 0.92. Without silica, both were about twice as far off as predicting no change. Against internal photoemission, the conduction edges of insulators other than silica lay 0.5 eV too low on silicon, on average, and 0.5 eV too high on germanium. Barriers for holes were 0.7 eV too high on average, and Al₂O₃'s and HfO₂'s on silicon 0.9 to 2.3 eV too high. Nine of the alloy channels weren't compared, SiGe among them. The channel's gap, which the barrier for electrons subtracts, is unchecked, as are the density, the permittivity and the bonds.", "properties": {}}, "caveats": ["By our own rule, a cell is partly crystallised if its cations' strongest Bragg peak is over half a perfect crystal's. Glassy ones have 0.15 to 0.4 of it, and some lie between.", "The hybrid's gaps of these glasses can miss those of real films by about 2 eV either way. Silica's is 9.9 eV against a measured 8.9 (Afanas'ev and Stesmans, 2000)."], "quench_ps": 14.7, "partly_crystallised": false, "density_g_cm3": 4.616, "optical_permittivity_zz": 3.392, "gap_ev": {"r2scan": 3.975, "hse06": 4.993, "dielectric_dependent_pbe0": 6.118, "dielectric_dependent_pbe0_with_vibrations": 6.251}, "cations": {"La": {"anions_around": 7.158, "median_bond_angstrom": 2.518}, "Si": {"anions_around": 4.0, "median_bond_angstrom": 1.642}}, "largest_force_left_ev_angstrom": 0.054, "structure_from_learned_potential": {"lattice_angstrom": [[11.412, 0.0, 0.0], [0.0, 11.412, 0.0], [0.0, 0.0, 11.412]], "sites_fractional": [["O", 0.6683, 0.332, 0.0063], ["La", 0.6634, 0.4685, 0.8468], ["La", 0.2204, 0.0947, 0.6016], ["La", 0.45, 0.7089, 0.9909], ["O", 0.5131, 0.2075, 0.4446], ["O", 0.9398, 0.2594, 0.9693], ["O", 0.3989, 0.0128, 0.489], ["La", 0.8857, 0.1, 0.4114], ["La", 0.7614, 0.7967, 0.7128], ["Si", 0.4583, 0.2861, 0.7145], ["O", 0.3427, 0.8394, 0.8689], ["O", 0.367, 0.4828, 0.4308], ["La", 0.2501, 0.4709, 0.8093], ["Si", 0.3615, 0.2336, 0.9619], ["O", 0.4409, 0.5851, 0.8226], ["O", 0.8355, 0.3623, 0.7857], ["O", 0.6258, 0.833, 0.4769], ["O", 0.9121, 0.0176, 0.0164], ["Si", 0.3447, 0.9469, 0.3728], ["N", 0.7562, 0.6454, 0.5242], ["Si", 0.829, 0.9151, 0.9517], ["La", 0.4963, 0.9806, 0.8214], ["O", 0.5154, 0.6443, 0.1779], ["O", 0.4387, 0.8848, 0.2857], ["N", 0.4214, 0.1514, 0.6695], ["Si", 0.9251, 0.3786, 0.8967], ["O", 0.3292, 0.1004, 0.9312], ["Si", 0.6347, 0.5509, 0.5225], ["O", 0.8958, 0.4633, 0.5207], ["La", 0.3593, 0.677, 0.3351], ["N", 0.7325, 0.7134, 0.2745], ["O", 0.3679, 0.6908, 0.6183], ["Si", 0.6844, 0.7212, 0.4142], ["O", 0.8295, 0.3155, 0.3506], ["O", 0.495, 0.9064, 0.0314], ["O", 0.1624, 0.7049, 0.8062], ["O", 0.91, 0.8381, 0.8636], ["La", 0.0832, 0.1216, 0.8906], ["O", 0.868, 0.4757, 0.9851], ["O", 0.2853, 0.7512, 0.11], ["N", 0.6144, 0.0386, 0.6001], ["Si", 0.8003, 0.3611, 0.4786], ["Si", 0.6862, 0.9626, 0.4975], ["O", 0.0834, 0.3668, 0.1625], ["O", 0.7607, 0.6371, 0.8291], ["O", 0.1131, 0.0779, 0.1117], ["La", 0.481, 0.3483, 0.3165], ["O", 0.1448, 0.9181, 0.9307], ["O", 0.8194, 0.9403, 0.5451], ["La", 0.6315, 0.9355, 0.1819], ["O", 0.5696, 0.5708, 0.6453], ["N", 0.236, 0.5305, 0.0451], ["Si", 0.5995, 0.2096, 0.0269], ["O", 0.5495, 0.7768, 0.7535], ["O", 0.669, 0.4165, 0.4952], ["O", 0.261, 0.8416, 0.4224], ["O", 0.9675, 0.9359, 0.2384], ["O", 0.7321, 0.9636, 0.8563], ["O", 0.9828, 0.6707, 0.4388], ["La", 0.9655, 0.6452, 0.8876], ["O", 0.3019, 0.3555, 0.214], ["O", 0.5965, 0.3152, 0.7208], ["O", 0.2748, 0.0448, 0.2963], ["O", 0.2403, 0.3011, 0.9998], ["O", 0.5894, 0.1412, 0.9043], ["La", 0.8332, 0.3329, 0.1458], ["Si", 0.4954, 0.1095, 0.546], ["Si", 0.1822, 0.648, 0.1184], ["Si", 0.9794, 0.0412, 0.143], ["O", 0.6609, 0.4672, 0.2251], ["La", 0.1555, 0.2209, 0.2974], ["Si", 0.2896, 0.4182, 0.5348], ["O", 0.6597, 0.143, 0.1359], ["La", 0.1621, 0.7076, 0.5878], ["O", 0.93, 0.1547, 0.2136], ["La", 0.2888, 0.9576, 0.0883], ["O", 0.4604, 0.24, 0.0665], ["O", 0.7731, 0.8448, 0.0603], ["La", 0.7577, 0.1592, 0.7461], ["O", 0.6961, 0.0175, 0.3666], ["O", 0.0429, 0.4348, 0.8379], ["La", 0.0254, 0.3211, 0.6398], ["N", 0.573, 0.6138, 0.4011], ["O", 0.3859, 0.3899, 0.645], ["O", 0.9506, 0.6541, 0.6611], ["O", 0.8241, 0.2497, 0.5611], ["O", 0.054, 0.6944, 0.0726], ["O", 0.2522, 0.2917, 0.4771], ["Si", 0.2113, 0.3992, 0.1093], ["O", 0.4078, 0.3135, 0.8513], ["O", 0.1643, 0.6389, 0.2603], ["O", 0.9561, 0.14, 0.7388], ["Si", 0.473, 0.6652, 0.7057], ["Si", 0.2056, 0.8423, 0.8276], ["La", 0.953, 0.7365, 0.2456], ["N", 0.1824, 0.493, 0.6054], ["O", 0.063, 0.1587, 0.4764], ["Si", 0.9023, 0.6085, 0.5361], ["O", 0.1906, 0.9074, 0.7005], ["O", 0.1788, 0.2358, 0.7386], ["Si", 0.6284, 0.6007, 0.2526]]}, "structure_after_r2scan": {"lattice_angstrom": [[11.633, -0.177, -0.2], [-0.177, 11.454, 0.017], [-0.2, 0.017, 11.255]], "sites_fractional": [["O", 0.6763, 0.3268, 0.0099], ["La", 0.6705, 0.4677, 0.8494], ["La", 0.2215, 0.1024, 0.598], ["La", 0.4189, 0.7016, 0.9906], ["O", 0.5134, 0.2032, 0.4457], ["O", 0.9378, 0.2592, 0.9685], ["O", 0.3935, 0.0102, 0.496], ["La", 0.88, 0.1026, 0.4081], ["La", 0.7524, 0.7959, 0.7175], ["Si", 0.4631, 0.2853, 0.7182], ["O", 0.335, 0.8479, 0.8642], ["O", 0.3785, 0.4779, 0.4323], ["La", 0.2517, 0.4528, 0.8063], ["Si", 0.3702, 0.2349, 0.9663], ["O", 0.4281, 0.5851, 0.8156], ["O", 0.8322, 0.3625, 0.7824], ["O", 0.6312, 0.8298, 0.4967], ["O", 0.9145, 0.021, 0.0166], ["Si", 0.34, 0.9454, 0.3753], ["N", 0.757, 0.643, 0.5292], ["Si", 0.8314, 0.9128, 0.9582], ["La", 0.4945, 0.977, 0.8229], ["O", 0.5119, 0.6515, 0.1753], ["O", 0.4353, 0.889, 0.2916], ["N", 0.4217, 0.1511, 0.6727], ["Si", 0.926, 0.3776, 0.8932], ["O", 0.3308, 0.1033, 0.9347], ["Si", 0.6341, 0.5493, 0.5255], ["O", 0.8892, 0.4612, 0.5037], ["La", 0.3659, 0.6769, 0.3484], ["N", 0.7212, 0.7297, 0.2801], ["O", 0.3748, 0.6892, 0.5994], ["Si", 0.683, 0.7242, 0.4224], ["O", 0.7994, 0.3054, 0.3441], ["O", 0.4876, 0.9002, 0.0334], ["O", 0.1588, 0.7133, 0.7985], ["O", 0.9052, 0.8327, 0.872], ["La", 0.0849, 0.1307, 0.8919], ["O", 0.8754, 0.4757, 0.9813], ["O", 0.2678, 0.7573, 0.1111], ["N", 0.6088, 0.0389, 0.6076], ["Si", 0.7888, 0.3575, 0.4738], ["Si", 0.6829, 0.9662, 0.5087], ["O", 0.0975, 0.3654, 0.1566], ["O", 0.7746, 0.6296, 0.8161], ["O", 0.1142, 0.0796, 0.1135], ["La", 0.4892, 0.3481, 0.3181], ["O", 0.1415, 0.9259, 0.9208], ["O", 0.8142, 0.9561, 0.5638], ["La", 0.6242, 0.928, 0.183], ["O", 0.5696, 0.5706, 0.6474], ["N", 0.2399, 0.5358, 0.0426], ["Si", 0.6056, 0.2041, 0.0304], ["O", 0.5462, 0.7728, 0.7568], ["O", 0.6643, 0.4153, 0.4981], ["O", 0.2569, 0.8381, 0.4208], ["O", 0.9636, 0.9482, 0.2455], ["O", 0.7317, 0.9587, 0.864], ["O", 0.9662, 0.6737, 0.4221], ["La", 0.9751, 0.6441, 0.8784], ["O", 0.3135, 0.3573, 0.2121], ["O", 0.5994, 0.3151, 0.7235], ["O", 0.2723, 0.0438, 0.2977], ["O", 0.2531, 0.3052, 0.9972], ["O", 0.5906, 0.1379, 0.9052], ["La", 0.8397, 0.3355, 0.1437], ["Si", 0.4924, 0.108, 0.5502], ["Si", 0.1797, 0.6411, 0.1282], ["Si", 0.9817, 0.0494, 0.1454], ["O", 0.6661, 0.4831, 0.2199], ["La", 0.1607, 0.2226, 0.2952], ["Si", 0.2979, 0.4142, 0.5321], ["O", 0.6662, 0.1331, 0.1372], ["La", 0.1632, 0.7015, 0.5794], ["O", 0.9406, 0.1652, 0.2142], ["La", 0.287, 0.9593, 0.0878], ["O", 0.4716, 0.238, 0.0721], ["O", 0.7846, 0.8435, 0.0729], ["La", 0.7586, 0.1574, 0.7476], ["O", 0.692, 0.0118, 0.3731], ["O", 0.0431, 0.4301, 0.8344], ["La", 0.0207, 0.3233, 0.6327], ["N", 0.5745, 0.6137, 0.4021], ["O", 0.3905, 0.3869, 0.6477], ["O", 0.9663, 0.6387, 0.6499], ["O", 0.8196, 0.2493, 0.5591], ["O", 0.048, 0.6764, 0.0859], ["O", 0.2629, 0.2861, 0.4738], ["Si", 0.2227, 0.4025, 0.1074], ["O", 0.4178, 0.3141, 0.8558], ["O", 0.1877, 0.6172, 0.2699], ["O", 0.9559, 0.1504, 0.7401], ["Si", 0.4707, 0.6617, 0.7], ["Si", 0.2007, 0.8517, 0.8182], ["La", 0.9276, 0.751, 0.2296], ["N", 0.1907, 0.4864, 0.5974], ["O", 0.0572, 0.1713, 0.475], ["Si", 0.8993, 0.6062, 0.5262], ["O", 0.1866, 0.9123, 0.6873], ["O", 0.1805, 0.243, 0.7373], ["Si", 0.6244, 0.6099, 0.2517]]}, "run_times": ["r²SCAN and HSE06 on the channel's crystal in our DFT code (8 atoms): 26 s on 16 vCPUs (Intel Xeon).", "melt, quench and vibrations of the glass with PET-MAD, 6 runs (101 atoms): 1,865 to 2,825 s each on 4 vCPUs (AMD EPYC).", "r²SCAN relaxation of the glass in our DFT code, 6 runs (101 atoms): 283 to 578 s each on 16 vCPUs (AMD EPYC, Intel Xeon).", "levels of the glass in our DFT code, once with HSE06 and twice with dielectric-dependent PBE0, 6 runs (101 atoms): 199 to 437 s each on 16 vCPUs (AMD EPYC, Intel Xeon).", "melt and quench of the insulator on the channel with PET-MAD, 10 runs (215 atoms): 561 to 1,284 s each on 16 vCPUs (AMD EPYC, Intel Xeon).", "r²SCAN relaxation of the stack in our DFT code, 10 runs (215 atoms): 144 to 646 s each on 16 vCPUs (AMD EPYC, Intel Xeon)."]}